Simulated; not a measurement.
{"formula": "TlSmSe2", "space_group": "R-3m", "property": "surface energy and band edges", "of": {"face": "(1 0 -1 4)", "termination": "Se, with TlSm at 0.16 Å beneath it as cut"}, "method": {"name": "r²SCAN+rVV10 on a slab, with HSE06 for the band edges that are marked so", "program": "our DFT code", "known_error": "In our tests on ten faces, ionisation energies were on average 0.4 eV off in HSE06 and 0.8 in r²SCAN, and up to 1.1 and 1.7 too low (MgO), and seven faces' affinities 0.3 and 0.4 eV off on average, and up to 0.9 and 1.2; the surface energy is untested."}, "notes": ["The cut breaks 5.2 Sm–Se (2.92 Å) and 5.2 Tl–Se (3.30 Å) bonds per nm², for the two new faces together.", "The band edges leave out the 4f levels of Sm, which may really lie in the gap and set the ionisation energy or the affinity.", "The slab is bare and stoichiometric. A learned potential (PET-OMat) chose its cut and starting positions, from which r²SCAN+rVV10 relaxed it, with its middle held. A reconstruction may have been missed.", "The remaining notes are on the crystal's structure and ground state.", "Sm is calculated as trivalent, with its 4f electrons held in the core, so their moment and levels are left out. Its PAW file is pslibrary's, regenerated with an added f projector that was set by agreement with VASP.", "Sm's empty 4f level may really lie below the conduction band, and narrow the gap.", "The gap in r²SCAN+rVV10 is typically 20 to 30% too narrow, by our tests.", "The ground state's values with spin–orbit coupling are our DFT code's without it, plus the changes that VASP finds in r²SCAN, since our DFT code can't add it with our PAW files that hold 4f electrons in the core."], "values": {"surface_energy_J_per_m2": 0.5, "ionisation_energy_eV": 4.23, "electron_affinity_eV": 2.88, "ionisation_energy_hse06_eV": 4.29, "electron_affinity_hse06_eV": 2.63, "gap_at_face_eV": 1.35, "tensile_surface_stress_averaged_over_directions_N_per_m": 0.4, "outer_atoms_move_out_from_slab_middle_A": {"Se": -0.05}}, "structure": {"cell": {"a": 4.217, "c": 23.036}, "sites": [["Tl", "3a", 0, 0, 0], ["Sm", "3b", 0, 0, 0.5], ["Se", "6c", 0, 0, 0.2369]], "relaxed_in": "r²SCAN+rVV10", "starting_structure": "a calculated one from the Materials Project", "slab": {"atoms": 28, "thickness_A": 21.6, "surface_cell": {"a": 4.22, "b": 9.09, "gamma": 90.0}}}, "ground_state": {"method": "r²SCAN+rVV10", "program": "our DFT code", "energy_above_hull_meV_per_atom": 0, "magnetic_order_without_4f_moments": "none"}, "notes_on_the_results": {"notes": ["The values leave out spin–orbit coupling, which takes the crystal's gap from 1.35 to 1.31 eV, and can move both band edges."]}, "run_times": {"this_property": ["The learned potential PET-OMat, first guess at the structure, which DFT may not use (4 atoms): 7 s on 4 vCPUs (AMD EPYC).", "The learned potential PET-OMat, screening and relaxations of candidate slabs, 3 runs (at most 128 atoms): from 22 s (1 face) to 1.9 min (13 faces) on 16 vCPUs (Intel Xeon), summing to 2.9 min.", "Our DFT code, r²SCAN+rVV10 relaxation in a fixed cell, 6 runs (cell with vacuum): from 8 s (24 atoms, 12 k-points, 4 steps) to 72 s (40 atoms, 8 k-points, 5 steps) on 16 vCPUs, summing to 3.3 min.", "Our DFT code, r²SCAN+rVV10 single point, 7 runs: from 12 s (4 atoms, 120 k-points) to 43 s (28 atoms, 3 k-points, cell with vacuum) on 4 vCPUs (Intel Xeon), summing to 3.1 min.", "Our DFT code, r²SCAN+rVV10 single point, 5 runs (cell with vacuum): from 7 s (28 atoms, 15 k-points) to 28 s (40 atoms, 10 k-points) on 16 vCPUs, summing to 75 s.", "Our DFT code, r²SCAN+rVV10 single point with band energies, 3 runs (cell with vacuum): from 13 s (24 atoms, 15 k-points, bands at 26 k-points) to 95 s (40 atoms, 10 k-points, bands at 21 k-points) on 16 vCPUs, summing to 2.6 min.", "Our DFT code, r²SCAN+rVV10 single point with band energies, 2 runs (4 atoms, bands at 1 k-point): 7 s (64 k-points) and 9 s (196 k-points) on 4 vCPUs (Intel Xeon).", "Our DFT code, HSE06 single point with band energies (4 atoms, 196 k-points, bands at 3 k-points): 67 s on 16 vCPUs (AMD EPYC).", "Our DFT code, HSE06 single point, 3 runs (cell with vacuum): from 83 s (16 atoms, 6 k-points) to 16 min (28 atoms, 3 k-points) on 16 vCPUs, summing to 23 min.", "Together these used 9.4 vCPU-hours.", "These runs were for 3 cuts of its faces together."]}}